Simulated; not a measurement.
{"formula": "MgGa2SiAs4", "space_group": "I-42m", "property": "point defect", "of": {"defect": "Sn on Ga's site"}, "method": {"name": "r²SCAN supercell at one k-point, searched from several starting structures in PBEsol, corrected for its size, and set against HSE06's band edges", "program": "VASP 6.6.1, with our DFT code for the band edges and the permittivity, and pydefect 0.10.1 for the correction", "known_error": "Twenty donors' levels were 0.15 eV from measured ones on average, but the seven deeper than 0.1 eV were 0.4 off and the worst 1.4; formation energies were 0.5 eV off for Schottky and Frenkel pairs, nearly all in halides, and a like calculation of neutral oxygen vacancies was 0.8 eV off."}, "notes": ["Charges from +1 to −1 were calculated, in a supercell of 48 atoms whose images lie 10.7 Å apart. There, at one mean-value k-point, away from Γ, VASP relaxed eleven defect structures with PBEsol, and then, with r²SCAN, the best at each charge that the defect held. A relaxation stops, often at its first step in the second functional, once it is predicted to gain under 4 meV more in the first or 8 meV in the second, and that gain is counted. One that runs out of steps may have up to 50 meV left. The size correction (after Kumagai and Oba) uses a static permittivity of 12.5.", "Only the nearest neighbours are listed, so longer bonds may be left out.", "The remaining notes are on the crystal's structure and ground state.", "The gap in r²SCAN is typically 20 to 30% too narrow, by our tests."], "structure": {"cell": {"a": 5.769, "c": 11.111}, "sites": [["Mg", "2a", 0, 0, 0], ["Ga", "4d", 0, 0.5, 0.25], ["Si", "2b", 0, 0, 0.5], ["As", "8i", 0.2341, 0.2341, 0.3751]], "relaxed_in": "r²SCAN", "starting_structure": "a calculated one from the Alexandria database"}, "values": {"host_band_gap_eV": 1.55, "stable_charges": [1, 0], "transition_levels": [{"charges": "+1/0", "above_valence_band_eV": 1.54, "below_conduction_band_eV": 0.01, "kind": "shallow donor"}], "formation_energy_with_fermi_level_at_valence_band_top_eV": {"+1": -0.58, "0": 0.96, "-1": 2.89}, "formation_energy_with_fermi_level_in_mid_gap_eV": 0.2, "growth_for_these_energies": {"favours_the_defect": "most", "chemical_potentials_from_elements_at_0_K_eV": {"Sn": 0.0, "Ga": -0.69}, "in_equilibrium_with": ["the phases into which the crystal would decompose, in its place", "solid GaAs from the Materials Project", "solid MgSiAs₂ from the Materials Project", "solid SiAs (structure by analogy)", "solid MgSnAs₂ from the Materials Project"]}}, "ground_state": {"method": "r²SCAN", "program": "our DFT code", "energy_above_hull_meV_per_atom": 14, "magnetic_order": "none"}, "notes_on_the_results": {"notes": ["Aligned by the mean electrostatic potential, HSE06's valence-band top lies 0.19 eV below r²SCAN's, and its conduction-band bottom 0.19 eV above r²SCAN's, whose gap is 1.18 eV with the supercell's settings. Unless it is said below, a deep level stays put while those edges move, so its depth changes by that edge's shift.", "The level (+1/0) is shallow: no deeper state of its electron was found by a search that began in PBEsol, and a hydrogen-like model with a calculated band mass of 0.12 free-electron masses binds it by roughly 0.011 eV. No negative state was found to be stable in the gap (though the crossing (+1/−1) lies only 0.18 eV inside the conduction band).", "At a charge of +1, it has 4 As at 2.62 Å, where Ga had 4 As at 2.47 Å.", "At a charge of −1 it or the atoms near it can rearrange, but the best such structure that was found misses being stable by 0.38 eV where it comes nearest: it has 4 As at 2.69 to 2.91 Å, where Ga had 4 As at 2.47 Å, and lies 0.7 Å off the site.", "These energies put the crystal 14 meV per atom above its competing phases of other formulas, which is within the functional's error, so it is taken as level with them, which narrows the chemical potentials' range or fixes them.", "With the Fermi level less than 0.58 eV above the valence-band top its energy is below zero, so it would form until it had pushed the Fermi level back."]}, "run_times": {"this_property": ["Our DFT code, r²SCAN single point (8 atoms, 75 k-points): 7 s on 4 vCPUs (AMD EPYC).", "Our DFT code, HSE06 single point with band energies (8 atoms, 75 k-points, bands at 2 k-points): 46 s on 16 vCPUs (AMD EPYC).", "Our DFT code, r²SCAN single point with band energies (8 atoms, 5×5×5 k-mesh, bands at 4 k-points): 8 s on 4 vCPUs (AMD EPYC).", "Our DFT code, r²SCAN DFPT Γ-point phonons, permittivity and Born charges with their ground state (8 atoms, 147 k-points, 8×8×8 k-mesh for the density and further k-points of its own for the field's response): 46 s on 16 vCPUs (AMD EPYC).", "pydefect, finite-size charge corrections, 13 runs: 2 to 3 s each on 4 vCPUs (AMD EPYC), summing to 27 s.", "Its runs, timed or not, include those on the perfect crystal, and any on an element, but not those behind its hull of competing phases."]}}